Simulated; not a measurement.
{"formula": "Y3AsP2", "space_group": "I4/mmm", "property": "Bader charges", "method": {"name": "r²SCAN, with Bader's analysis of the density", "program": "our DFT code", "known_error": "In our tests on over 100 crystals, our DFT code's and VASP's mean charges of an element differed by 0.01 e in the median, and by about 0.3 e at most, in perchlorates, where our DFT code's match a calculation with all the electrons."}, "notes": ["A Bader charge is not an oxidation state: in a salt it's usually smaller, and in an alloy it also counts how the atoms share the space.", "Our own script averages the atoms' charges, and gives any maximum of the density on a bond between two like atoms of a non-metal or metalloid to those atoms.", "Electrons between the atoms, as in an electride, count as an atom's unless the density has a maximum there."], "structure": {"cell": {"a": 4.053, "c": 17.188}, "sites": [["Y", "2a", 0, 0, 0], ["Y", "4e", 0, 0, 0.3311], ["As", "2b", 0, 0, 0.5], ["P", "4e", 0, 0, 0.1667]], "relaxed_in": "r²SCAN", "starting_structure": "a calculated one from the Alexandria database"}, "values": {"mean_charges_e": {"Y": 1.85, "As": -1.8, "P": -1.88}, "mean_basin_volumes_Å3": {"Y": 15.2, "As": 32.6, "P": 31.5}}, "ground_state": {"method": "r²SCAN", "program": "our DFT code", "energy_above_hull_meV_per_atom": 6, "magnetic_order": "none"}, "run_times": {"this_property": ["Our DFT code, r²SCAN single point with Bader charges (6 atoms, 576 k-points): 6 s on 4 vCPUs (AMD EPYC)."]}}